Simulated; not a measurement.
{"formula": "FeIBr5", "space_group": "C2/c", "property": "relaxed structure and formation energy", "method": {"name": "r²SCAN+U+rVV10 (U = 2.5 eV on Fe)", "program": "dft", "known_error": "On oxides and halides with a U in our tests, it missed measured formation enthalpies by 0.03 eV per atom and volumes by 2% on average. Its competing phases and elements may have used any of our builds. Put on one zero, their energies agreed within 0.13 meV per atom in nine of ten, but about one magnetic run in fifty ended in another state."}, "notes": ["A learned potential took the relaxation's first steps, and DFT finished it. No distortion of lower symmetry was looked for, except any that an order of spins or orbitals brings, so the crystal may be unstable against one.", "The values with spin–orbit coupling rest on a further run, with no atom moved and the spins started along c. All the others leave it out.", "The hull is built from a list of measured and predicted phases of these elements, in the same method. Most of those were relaxed by a learned potential and then loosely by DFT, which in a few left the potential's cell as it was.", "The energies of the metals with a U, and of O₂, F₂ and Cl₂, each have a shift that is fitted to measured formation enthalpies.", "The states at the Fermi level are averaged over about 0.1 eV.", "A label such as Br1 counts that element's sites, in the structure's order.", "The formation energy is relative to Fe's fitted energy, solid I₂ and solid Br₂.", "Our list of phases has no other structure of this formula, so none was compared.", "r²SCAN+U+rVV10 can choose the wrong magnetic order, or give one to a crystal that really has none."], "caution": "Some of these results are doubtful; see the notes after them.", "structure": {"cell": {"a": 10.251, "b": 10.154, "c": 9.646, "beta": 108.63}, "sites": [["Fe", "4e", 0, 0.2384, 0.25], ["I", "4c", 0.25, 0.25, 0], ["Br", "4e", 0, 0.7341, 0.25], ["Br", "8f", 0.1311, 0.4025, 0.1642], ["Br", "8f", 0.1248, 0.1121, 0.4431]], "relaxed_in": "r²SCAN+U+rVV10 (U = 2.5 eV on Fe)", "before_relaxation": {"source": "a calculated one from the Alexandria database", "space_group": "C2/c", "cell": {"a": 10.369, "b": 12.179, "c": 10.327, "beta": 112.66}, "sites": [["Fe", "4e", 0, 0.1997, 0.25], ["I", "4c", 0.25, 0.25, 0], ["Br", "4e", 0, 0.7444, 0.25], ["Br", "8f", 0.1053, 0.3404, 0.1524], ["Br", "8f", 0.1635, 0.0971, 0.4221]]}}, "values": {"formation_energy_eV_per_atom": -0.289, "energy_above_hull_meV_per_atom": 109, "band_gap_eV": 0.0, "states_at_fermi_level_per_eV_per_atom": 0.23, "unenhanced_sommerfeld_coefficient_mJ_per_K2_per_mol_of_atoms": 0.55, "density_g_per_cm3": 4.06, "volume_Å3_per_atom": 33.98, "magnetic_order": "antiferromagnetic", "kind_of_order_is_decided_in_this_method": true, "net_moment_μB_per_formula_unit": 0.0, "formation_energy_with_spin_orbit_eV_per_atom": -0.292, "band_gap_with_spin_orbit_eV": 0.0, "states_at_fermi_level_with_spin_orbit_per_eV_per_atom": 0.23, "dimensions_of_bonding": 2, "is_polar": false, "nearest_neighbours_Å": {"Fe–Br": 2.29, "I–Br": 2.76}, "neighbours": {"Fe": "4 Br (2 at 2.29 and 2 at 2.45 Å) [FeBr₄ tetrahedron, angles 94 to 116°]", "I": "4 Br (2 at 2.76 and 2 at 2.91 Å) [IBr₄ square]", "Br1": "2 I at 2.91 Å (174° apart)", "Br2": "1 Fe at 2.45 Å and 1 I at 2.76 Å (Fe–Br–I 102°)", "Br3": "1 Fe at 2.29 Å"}, "lowest_mixture_of_other_formulas": [{"formula": "FeBr3", "space_group": "R-3", "share_of_atoms": 0.571, "formation_energy_eV_per_atom": -0.658, "structure_is_from": "the Materials Project"}, {"formula": "IBr3", "space_group": "P-1", "share_of_atoms": 0.286, "formation_energy_eV_per_atom": -0.043, "structure_is_by_analogy": true}, {"formula": "IBr", "space_group": "Cmcm", "share_of_atoms": 0.143, "formation_energy_eV_per_atom": -0.07, "structure_is_from": "the Materials Project"}], "energy_above_that_mixture_meV_per_atom": 109}, "notes_on_the_results": {"notes": ["The crystal's relaxation moved far from the starting structure.", "Through its 4 Br, Fe shares corners with 2 I. Through its 4 Br, I shares corners with 2 Fe and 2 I (I–Br–I 174°).", "The strongest bonds, judged by their lengths, form layers, and the shortest contact between those is Br–Br at 3.68 Å.", "Occupations of the d shells' natural orbitals, out of 1 for each spin, with U = 2.5 eV on Fe: Fe, majority 1.00 × 5 and minority 0.29, 0.26, 0.24, 0.17, 0.14.", "The electrons with a U may settle in several states, and this is the lowest that a search found in this cell.", "It has no gap, as the valence and conduction bands overlap, by at least 0.50 eV.", "With spin–orbit coupling it has no gap, as the valence and conduction bands overlap by at least 0.41 eV. Without it there is none, as they overlap by at least 0.50 eV. The two overlaps come from different k-points, so a change in them needn't all be the coupling's.", "The crystal comes out as a metal with its U, which suits insulators: a U favours moments, and an order of charges or orbitals that would open a gap can be missed."]}, "run_times": {"relaxation_and_ground_state": ["The learned potential PET-OMat, first guess at the structure, which DFT may not use (14 atoms): 7 s on 4 vCPUs (AMD EPYC).", "r²SCAN+U+rVV10 single point, 3 runs (14 atoms, spin-polarised): from 15 s to 43 s (both of those: 18 k-points) on 4 vCPUs (Intel Xeon), summing to 74 s.", "r²SCAN+U+rVV10 single point, 22 runs (spin-polarised, light settings): from 8 s (14 atoms, 32 k-points) to 47 s (28 atoms, 24 k-points) on 16 vCPUs (Intel Xeon), summing to 7.2 min.", "r²SCAN+U+rVV10 search for the lowest filling of the orbitals, 2 runs (spin-polarised, light settings): 44 s (14 atoms, 9 k-points) and 67 s (28 atoms, 4 k-points) on 4 vCPUs (Intel Xeon).", "r²SCAN+U+rVV10 relaxation, 4 runs (spin-polarised): from 92 s (14 atoms, 100 k-points, 9 steps) to 2.4 min (14 atoms, 192 k-points, 8 steps) on 16 vCPUs (Intel Xeon), summing to 8.2 min.", "r²SCAN+U+rVV10 single point (14 atoms, 45 k-points, light settings): 31 s on 4 vCPUs (Intel Xeon).", "r²SCAN+U+rVV10 single point with band energies, 3 runs (28 atoms, 96 k-points, spin-polarised): from 1.8 min (bands at 25 k-points) to 3.5 min (bands at 111 k-points) on 16 vCPUs (Intel Xeon), summing to 7.9 min.", "r²SCAN+U+rVV10 single point with density of states (28 atoms, 3×3×3 k-mesh, 6×6×6 k-mesh for the density of states, spin-polarised): 6.3 min on 16 vCPUs (Intel Xeon).", "r²SCAN+U+rVV10+SOC single point with density of states (28 atoms, 3×3×3 k-mesh, 6×6×6 k-mesh for the density of states): 37 min on 16 vCPUs (Intel Xeon).", "r²SCAN+U+rVV10+SOC single point with band energies (28 atoms, 3×3×3 k-mesh, bands at 14 k-points): 2.4 min on 16 vCPUs (Intel Xeon).", "Together these used 19 vCPU-hours."]}}